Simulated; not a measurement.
{"formula": "Na10EuSn12", "space_group": "I-43m", "property": "dielectric response", "method": {"name": "r²SCAN finite displacements for the vibrations and the Born charges, by forces and Berry phases, and PBEsol+U (U = 8.8 eV on Eu) perturbation theory for the electronic permittivity, at 0 K, in its magnetic order", "program": "dft", "known_error": "In our tests on magnetic insulators, nearly all with a U, PBEsol's electronic permittivity on its own structures was typically 17% above the measured one (17 crystals, whose mean errors ran from 5 to 40%), and in CrN, where it stood in as it does here, both permittivities were about 35% above those of one measured film."}, "notes": ["The indices and the reflectance, at normal incidence, hold well below the gap and above the vibrations, and the polarisability is by Clausius and Mossotti's relation.", "Tensors have x along a and y in the plane of a and b, and a Born tensor is that of the atom at its site's listed position, with a row for each direction of the field. An element's sites are numbered in the structure's order.", "The listed frequencies are harmonic, at Γ and transverse, with each degenerate set given once. Stability away from Γ wasn't calculated.", "The static permittivity is for a cell that keeps its shape, so it leaves out any part from a piezoelectric strain.", "The values leave out spin–orbit coupling.", "The remaining notes are on the crystal's structure and ground state.", "r²SCAN puts Eu's filled 4f levels too high, which narrows the gap of a compound of divalent Eu or closes it, and its volume can be 5% too small.", "With spin–orbit coupling a gap in r²SCAN is usually too narrow, so it needn't be nearer the real one than the gap without.", "r²SCAN can choose the wrong magnetic order, or give one to a crystal that really has none."], "caution": "Some of these results are doubtful; see the notes after them.", "values": {"static_permittivity": 20.3, "electronic_permittivity": 15.1, "ionic_permittivity": 5.24, "refractive_index": 3.88, "principal_refractive_indices": [3.882, 3.882, 3.882], "birefringence": 0.0, "reflectance_below_the_gap": 0.348, "electronic_polarisability_Å3_per_formula_unit": 139, "static_permittivity_tensor": [[20.3, 0, 0], [0, 20.3, 0], [0, 0, 20.3]], "electronic_permittivity_tensor": [[15.1, 0, 0], [0, 15.1, 0], [0, 0, 15.1]], "born_charges_e": [{"site": "Na1", "mean": 1.07, "tensor": [[1.07, 0.68, 0.68], [0.68, 1.07, 0.68], [0.68, 0.68, 1.07]]}, {"site": "Na2", "mean": 1.55, "tensor": [[1.18, 0, 0], [0, 1.73, 0.33], [0, -0.33, 1.73]]}, {"site": "Eu", "mean": -1.2}, {"site": "Sn", "mean": -1.03, "tensor": [[-0.66, -0.03, 0.25], [-0.03, -0.66, 0.25], [-0.1, -0.1, -1.76]]}], "infrared_active_frequencies_cm-1": [68, 84, 93, 101, 113, 134, 138, 148, 151, 169], "permittivity_that_each_adds": [0.04, 0.02, 1.23, 1.01, 0.14, 1.1, 0.0, 0.68, 0.98, 0.03], "other_optical_frequencies_cm-1": [26, 38, 51, 54, 85, 87, 88, 105, 110, 113, 113, 135, 136, 140, 143, 152, 171], "highest_polar_longitudinal_frequency_cm-1": 169}, "structure": {"cell": {"a": 11.233}, "sites": [["Na", "8c", 0.1942, 0.1942, 0.1942], ["Na", "12d", 0.25, 0.5, 0], ["Eu", "2a", 0, 0, 0], ["Sn", "24g", 0.0912, 0.0912, 0.7211]], "relaxed_in": "r²SCAN", "starting_structure": "a measured one from the Crystallography Open Database"}, "ground_state": {"method": "r²SCAN", "program": "dft", "energy_above_hull_meV_per_atom": 0, "magnetic_order": "antiferromagnetic"}, "notes_on_the_results": {"notes": ["Perturbation theory here doesn't take r²SCAN with spin, so the electronic permittivity is PBEsol+U's, on the same structure. HSE06 gave no electronic permittivity. The response to a field didn't converge with the k-points of our usual mesh, and no finer one was run. So PBEsol stood in for HSE06, with a U of 8.8 eV on Eu. In our tests PBEsol+U's value was 8 to 34% above HSE06's in seven magnets, and 81% in one with a narrow gap, so it doesn't compare well with another crystal's in HSE06.", "Of the 5.24 that the ions add to the mean permittivity, 1.23 comes from the vibration at 93 cm⁻¹ (kinetic energy 78% Na and 17% Eu), 1.10 from that at 134 cm⁻¹ (78% Na and 22% Sn) and 1.01 from that at 101 cm⁻¹ (50% Sn, 36% Na and 15% Eu). The polar vibrations' mean frequency, weighted by what each adds and taken over inverse squares, is 116 cm⁻¹.", "The lowest optical vibration's kinetic energy is 97% Sn, and the highest one's 83% Sn and 17% Na.", "With so narrow a gap the electronic permittivity can be far off.", "For comparison, the crystal was relaxed again and calculated wholly in PBEsol, with a U of 8.8 eV on Eu. Its volume there is 1.8% smaller. Its gap on the k-mesh is then 0.73 eV. That gives a mean electronic permittivity of 15.07 and a static one of 20.8, with the lowest vibration at 25 cm⁻¹. That relaxation, and any run in PBEsol with phonons or Berry phases, count in this record's times, but not in its values.", "The remaining notes are on the crystal's structure and ground state.", "The spins lie 9.7 Å or more apart and hardly couple, so they would be paramagnetic at all but the lowest temperatures.", "The ground state's band edges weren't searched for again with spin–orbit coupling, so its gap with that may be too wide.", "At its size, the gap in r²SCAN is typically 20 to 40% too narrow, by our tests, and can be under half the real one."]}, "run_times": {"this_property": ["r²SCAN finite-difference Γ-point phonons with their ground state (46 atoms, 32 k-points, spin-polarised): 21 min on 16 vCPUs (AMD EPYC).", "r²SCAN single point with Berry-phase polarisation, 10 runs (46 atoms, 4×4×4 k-mesh, spin-polarised): 55 s to 4.8 min each on 16 vCPUs (AMD EPYC), summing to 37 min.", "HSE06 single point (46 atoms, 2×2×2 k-mesh, spin-polarised): 86 s on 16 vCPUs (AMD EPYC).", "HSE06 DFPT permittivity and Born charges with their ground state (46 atoms, 2×2×2 k-mesh, spin-polarised): 4.8 h on 32 vCPUs (AMD EPYC).", "PBEsol+U single point (46 atoms, 2×2×2 k-mesh, spin-polarised): 26 s on 4 vCPUs (AMD EPYC).", "PBEsol+U single point, 2 runs (46 atoms, 32 k-points, spin-polarised): 19 to 21 s each on 16 vCPUs (AMD EPYC).", "PBEsol+U single point with band energies, 6 runs (46 atoms, 32 k-points, spin-polarised): from 64 s (bands at 9 k-points) to 3.8 min (bands at 53 k-points) on 16 vCPUs, summing to 12 min.", "PBEsol+U DFPT permittivity and Born charges with their ground state (46 atoms, 32 k-points, further k-points of its own for the field's response, spin-polarised): 4.0 min on 16 vCPUs (AMD EPYC).", "PBEsol+U relaxation (46 atoms, 3×3×3 k-mesh, spin-polarised, 5 steps): 30 s on 16 vCPUs (AMD EPYC).", "PBEsol+U DFPT Γ-point phonons, permittivity and Born charges with their ground state (46 atoms, 32 k-points, further k-points of its own for the field's response, spin-polarised): 16 min on 16 vCPUs (AMD EPYC).", "Together these used 178 vCPU-hours."]}}